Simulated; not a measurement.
{"formula": "Bi3InS6", "space_group": "R3m", "property": "dielectric response", "method": {"name": "r²SCAN perturbation theory for the field, and r²SCAN+rVV10 finite displacements for the vibrations, at 0 K", "program": "dft", "known_error": "In our tests of r²SCAN on salts of Pb or Bi, without spin–orbit coupling, the static permittivity was typically 17% from the measured one and up to 68% (12 crystals), and the electronic permittivity was typically 26% too low where it was over 10 (6 crystals)."}, "notes": ["r²SCAN can greatly overstate the polar distortion of a salt of Pb or Bi, and the frequencies and the static permittivity may then be well off.", "The indices and the reflectance, at normal incidence, hold well below the gap and above the vibrations, and the polarisability is by Clausius and Mossotti's relation. A single permittivity is a mean over directions, and the single index and the reflectance follow from the mean electronic permittivity. The principal indices are listed lowest first, and the birefringence is their spread.", "Tensors have x along a and y in the plane of a and b, and a Born tensor is that of the atom at its site's listed position, with a row for each direction of the field. An element's sites are numbered in the structure's order.", "The listed frequencies are harmonic, at Γ and transverse, with each degenerate set given once. Stability away from Γ wasn't calculated.", "The static permittivity is for a cell that keeps its shape, so it leaves out any part from a piezoelectric strain.", "The remaining notes are on the crystal's structure and ground state.", "The ground state's two gaps alone don't show whether spin–orbit coupling has inverted the bands.", "Without spin–orbit coupling, the gap in r²SCAN+rVV10 of a compound of Pb, Bi or Po can be far wider than the real one, as it is in PbTe and Bi₂Te₃.", "With spin–orbit coupling a gap in r²SCAN+rVV10 is usually too narrow, unless the bands are inverted, so it needn't be nearer the real one than the gap without."], "caution": "Some of these results are doubtful; see the notes after them.", "structure": {"cell": {"a": 3.96, "c": 55.661}, "sites": [["Bi", "3a", 0, 0, 0], ["Bi", "3a", 0, 0, 0.1031], ["Bi", "3a", 0, 0, 0.5041], ["In", "3a", 0, 0, 0.6022], ["S", "3a", 0, 0, 0.197], ["S", "3a", 0, 0, 0.2993], ["S", "3a", 0, 0, 0.41], ["S", "3a", 0, 0, 0.6927], ["S", "3a", 0, 0, 0.8034], ["S", "3a", 0, 0, 0.915]], "relaxed_in": "r²SCAN+rVV10", "starting_structure": "a calculated one, made by putting other elements into a structure from the Materials Project or the Crystallography Open Database and relaxing it with the learned potential PET-OMat"}, "values": {"static_permittivity": 44.3, "electronic_permittivity": 10.5, "ionic_permittivity": 33.8, "refractive_index": 3.23, "principal_refractive_indices": [2.735, 3.456, 3.456], "birefringence": 0.721, "reflectance_below_the_gap": 0.278, "electronic_polarisability_Å3_per_formula_unit": 45.7, "static_permittivity_tensor": [[61.5, 0, 0], [0, 61.5, 0], [0, 0, 9.85]], "electronic_permittivity_tensor": [[11.9, 0, 0], [0, 11.9, 0], [0, 0, 7.48]], "born_charges_e": [{"site": "Bi1", "mean": 4.47, "tensor": [[5.72, 0, 0], [0, 5.72, 0], [0, 0, 1.97]]}, {"site": "Bi2", "mean": 4.76, "tensor": [[6.03, 0, 0], [0, 6.03, 0], [0, 0, 2.22]]}, {"site": "Bi3", "mean": 4.72, "tensor": [[5.97, 0, 0], [0, 5.97, 0], [0, 0, 2.21]]}, {"site": "In", "mean": 3.84, "tensor": [[4.39, 0, 0], [0, 4.39, 0], [0, 0, 2.74]]}, {"site": "S1", "mean": -2.83, "tensor": [[-3.82, 0, 0], [0, -3.82, 0], [0, 0, -0.87]]}, {"site": "S2", "mean": -3.48, "tensor": [[-4.02, 0, 0], [0, -4.02, 0], [0, 0, -2.42]]}, {"site": "S3", "mean": -2.95, "tensor": [[-3.9, 0, 0], [0, -3.9, 0], [0, 0, -1.04]]}, {"site": "S4", "mean": -2.71, "tensor": [[-3.64, 0, 0], [0, -3.64, 0], [0, 0, -0.85]]}, {"site": "S5", "mean": -3.67, "tensor": [[-4.22, 0, 0], [0, -4.22, 0], [0, 0, -2.55]]}, {"site": "S6", "mean": -2.16, "tensor": [[-2.53, 0, 0], [0, -2.53, 0], [0, 0, -1.42]]}], "infrared_active_frequencies_cm-1": [17, 29, 41, 43, 82, 93, 101, 122, 207, 220, 223, 233, 242, 263, 266, 271, 275, 277], "permittivity_that_each_adds": [0.34, 0.0, 0.41, 0.14, 0.0, 0.0, 19.8, 11.4, 0.0, 0.38, 0.08, 0.77, 0.5, 0.0, 0.01, 0.0, 0.0, 0.0], "other_optical_frequencies_cm-1": [], "highest_polar_longitudinal_frequency_cm-1": 279}, "ground_state": {"method": "r²SCAN+rVV10", "program": "dft", "energy_above_hull_meV_per_atom": 42, "magnetic_order": "none"}, "notes_on_the_results": {"notes": ["The least direct gap is only 1.16 eV in r²SCAN, whose gaps are usually too narrow, and spin–orbit coupling is left out, so the electronic permittivity and the figures that follow from it may be far off.", "Of the 33.8 that the ions add to the mean permittivity, 19.8 comes from the vibration at 101 cm⁻¹ (kinetic energy 84% S and 15% Bi) and 11.4 from that at 122 cm⁻¹ (85% S and 15% Bi). The lowest vibration that adds 0.1 or more is at 17 cm⁻¹ (70% Bi, 17% S and 13% In), and adds 0.34. The polar vibrations' mean frequency, weighted by what each adds and taken over inverse squares, is 90 cm⁻¹.", "The lowest optical vibration's kinetic energy is 70% Bi, 17% S and 13% In, and the highest one's 86% S and 13% Bi.", "The lowest frequency is too near zero to tell whether the crystal would distort, since for such a vibration a real one under 20 cm⁻¹ can't be told from an imaginary one.", "Spin–orbit coupling more than halves the gap in r²SCAN+rVV10, so these values, which leave it out, may be far off.", "The remaining notes are on the crystal's structure and ground state.", "The crystal's relaxation moved far from the starting structure."]}, "run_times": {"this_property": ["r²SCAN+rVV10 finite-difference Γ-point phonons with their ground state (10 atoms, 121 k-points): 2.0 min on 16 vCPUs (AMD EPYC).", "r²SCAN DFPT permittivity and Born charges with their ground state (10 atoms, 121 k-points, further k-points of its own for the field's response): 49 s on 16 vCPUs (AMD EPYC).", "Together these used 46 vCPU-minutes."]}}